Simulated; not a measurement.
{"fragment": "Ru(Me-amd)2(CO)2", "formula": "RuC10H18N4O2", "covered_by": "Si*, 20 in the cell, or 12.6 a nm²", "abbreviations": {"Me-amd": "N,N'-dimethylacetamidinate, C4H9N2"}, "face": "Ru(0001)", "about": "Part of a network of reactions for the thermal atomic layer deposition of Ru on itself. The slab was cut from the crystal at rev-vdW-DF2's lattice (a = 2.711, c = 4.276 Å), and is 6.4 Å thick, with its lowest 50% of atoms held. In rev-vdW-DF2's tests of this slab with Cl, CO and an adatom, a finer k-mesh than the energies' moved an energy of adsorption by up to 0.01 eV (0.5%), a wider cell (where the site was the same) by 0.01 eV (0.6%), and more held layers by 0.07 eV (3.3%), where the percentages are of those energies' mean size.", "method": "Plane-wave PAW DFT in our DFT code. rev-vdW-DF2 made the structures and vibrations, from starts that learned potentials proposed, and r²SCAN+rVV10, optB88-vdW and RPBE are single points on those structures. optB88-vdW is close kin to rev-vdW-DF2, so their agreement shows little. RPBE has no dispersion, so it binds large fragments too weakly, to the slab and to each other. A star marks what is adsorbed. Energies are electronic, with no zero-point energy unless they say so. PET-MAD ran with D3 dispersion. The slab is Ru100, with its lowest 50 atoms held, in a cell of 1.59 nm² by 30 Å, with a dipole correction. Its k-mesh is 2×2 shifted for structures and 3×3 shifted for energies, which are extrapolated from a Gaussian smearing of 0.2 eV. Each energy had a search for lower electronic states. rev-vdW-DF2's also tested for a magnet, and the other methods have spin only where it found one. In a bond or a structure the slab's atoms are marked (s) and the layer's (l), and z is from the slab's highest atom under the layer alone. Atoms count as bonded within 1.22 times the sum of their covalent radii plus 0.1 Å, and hollows of different stacking aren't told apart. Wavenumbers are with the slab held still, so by the reduced mass the stretch of a bond to one of its atoms is too low, by up to about half where that atom is much the lighter. The layer is held still too, so the stretch of a heavy atom's bond to one of its light atoms can be several times too low. The layer serves as the surface. Its atoms stay near their places in the lowest arrangement found in which all touch the slab, and none of the slab's moves by over about 1.8 Å. Each energy is taken against that layer alone. Whatever the equation names is added to the whole layer. Whether such a layer would form, or last at a process's temperature, isn't tested here.", "the_layer_alone_in_rev-vdW-DF2": {"copies_by_their_bonds": {"Si to 3 Ru": 17, "Si to 2 Ru": 3}, "contacts_of_bonding_length_between_copies": {"Si–Si": 27}}, "known_errors": ["Against 9 binding energies of H, O and small molecules on Ru, Rh and Ir, derived from measurements, the mean absolute error was 0.33 eV (29% of the mean size) in rev-vdW-DF2, 0.49 (43%) in r²SCAN+rVV10, 0.33 (29%) in optB88-vdW and 0.29 (25%) in RPBE. In rev-vdW-DF2, all of them were too strong. RPBE's error is mostly that of NH₃ and two alkanes, which it binds too weakly or not at all. In rev-vdW-DF2, 7 differences between them of over 0.2 eV (0.61 on average) were 25% off, and 100% had the right sign. So rev-vdW-DF2 missed our pass mark (0.2 eV and 25%, with differences under 50% off and 85% right in sign). Trends between faces are barely tested. No measured case had a halogen, a precursor or a large ligand, or was on Mo or a compound.", "In all 26 whole reactions that were checked against tabulated enthalpies (of metal halides, carbonyls and RuO₄), all four methods put the way from the gaseous precursor to the film too far uphill, by a mean 1.6 to 1.9 eV a molecule (47% to 57% of the mean size). Their spread doesn't show this error, and how it's shared among the steps is unknown.", "That check is of clean faces. Among spectators only two values were checked, water's binding among O on Ru and CO's barrier to burning among O on Rh (with 0.44 of a layer, against the measured 0.5), and the mean absolute error was 0.18 eV (20% of the mean size) in rev-vdW-DF2, 0.33 (37%) in r²SCAN+rVV10, 0.18 (21%) in optB88-vdW and 0.27 (30%) in RPBE. These are too few for a pass.", "A lower arrangement may exist. A fragment that is no step's reactant has seldom had such a start.", "Of 161 random states and tops on covered faces, a search twice as long from another seed found one lower by over 0.1 eV for 29 (18%), by 1.12 eV at most, and only a higher one for 25. It found one for 1 of the 2 that had none.", "In 14 random cases with no spin in the narrower cells, VASP's r²SCAN+rVV10 gave the saddles' heights over their two ends within 0.008 eV of this program's on average (1.0% of their mean size), and 0.04 eV at worst."], "search": "The learned potential PET-MAD relaxed 112 starts, and then 96 changes to the lowest. The starts brought the free molecule down onto the layer, so a lower form may lie behind a barrier. Another learned potential relaxed the lowest again, with more starts. DFT relaxed 4 of the proposed structures.", "reaction": "Ru(Me-amd)2(CO)2(g) → Ru(Me-amd)2(CO)2*", "its_energy_eV": {"covered": {"rev-vdW-DF2": -0.89, "r²SCAN+rVV10": -1.01, "optB88-vdW": -1.13, "RPBE": 0.45, "range": "1.58 eV, 182% of their mean size (0.24 eV without RPBE)", "signs": "differ, but only by RPBE's"}, "clean": {"rev-vdW-DF2": -4.72, "r²SCAN+rVV10": -5.53, "optB88-vdW": -4.61, "RPBE": -0.78}}, "rise_from_the_clean_face_eV": {"rev-vdW-DF2": 3.83, "r²SCAN+rVV10": 4.52, "optB88-vdW": 3.48, "RPBE": 1.23, "range": "3.29 eV, 101% of their mean size (1.04 eV without RPBE)", "signs": "agree"}, "in_rev-vdW-DF2": {"bonded": "no bond to the slab", "bonded_on_the_clean_face": "Ru to 2 Ru; N to 1 Ru (×3); H to 1 Ru; N to 2 Ru; C to 1 Ru", "bonds_to_the_slab_Å": "none, and the nearest contact is 2.59 Å", "own_bonds_Å": {"Ru1–N6": 2.15, "C2–N6": 1.44, "N6–C7": 1.35, "C7–C8": 1.5, "Ru1–N12": 2.09, "C7–N12": 1.32, "N12–C13": 1.44, "Ru1–N21": 2.08, "C17–N21": 1.44, "N21–C22": 1.33, "C22–C23": 1.5, "Ru1–N27": 2.14, "C22–N27": 1.33, "N27–C28": 1.43, "Ru1–C32": 1.86, "C32–O33": 1.16, "Ru1–C34": 1.86, "C34–O35": 1.16}, "bader_charge_e": -0.01, "bader_charges_e": {"Ru1": 1.23, "C2": 0.35, "N6": -1.1, "C7": 1.01, "C8": 0.0, "N12": -1.14, "C13": 0.38, "C17": 0.37, "N21": -1.13, "C22": 1.04, "C23": 0.01, "N27": -1.15, "C28": 0.39, "C32": 0.92, "O33": -1.13, "C34": 0.9, "O35": -1.16}, "work_function_eV": {"the_layer_alone": 4.98, "with_it": 4.43}, "wavenumbers_cm-1": "9 18 24 29 38 43 55 60 66 71 74 77 86 88 91 104 109 113 116 138 153 179 197 216 223 230 256 273 297 316 320 367 379 476 510 519 526 547 549 558 560 587 593 606 622 782 785 931 932 1002 1006 1060 1068 1069 1082 1091 1096 1110 1111 1137 1138 1199 1213 1342 1348 1359 1383 1395 1396 1400 1411 1415 1418 1421 1424 1428 1431 1434 1442 1447 1451 1469 1509 1548 1549 1913 1986 2817 2866 2881 2892 2905 2934 2937 2939 2953 2957 2979 2981 2984 2992 2997 3003 3043 3055", "structure_Å": "Ru1 0.00 0.00 5.84; C2 1.36 2.54 4.26; H3 2.14 2.77 3.51; H4 1.51 3.24 5.11; H5 0.38 2.76 3.81; N6 1.38 1.15 4.66; C7 2.44 0.55 5.22; C8 3.88 0.95 5.04; H9 3.95 1.94 4.56; H10 4.41 0.23 4.40; H11 4.40 0.99 6.01; N12 2.03 -0.46 5.97; C13 2.85 -1.49 6.54; H14 2.69 -2.46 6.03; H15 2.60 -1.64 7.60; H16 3.93 -1.25 6.47; C17 -2.92 1.30 5.11; H18 -2.93 0.72 4.17; H19 -3.30 2.31 4.88; H20 -3.64 0.81 5.80; N21 -1.59 1.32 5.65; C22 -1.11 2.23 6.50; C23 -1.77 3.56 6.75; H24 -2.78 3.42 7.15; H25 -1.86 4.12 5.81; H26 -1.20 4.17 7.46; N27 0.01 1.77 7.05; C28 0.98 2.50 7.82; H29 0.61 3.49 8.14; H30 1.92 2.66 7.26; H31 1.24 1.93 8.73; C32 -0.77 -1.04 7.19; O33 -1.18 -1.68 8.06; C34 -0.42 -1.35 4.63; O35 -0.77 -2.21 3.93"}, "notes": ["Ru(Me-amd)2(CO)2* is bound differently on the clean face (Ru to 2 Ru; N to 1 Ru (×3); H to 1 Ru; N to 2 Ru; C to 1 Ru), so the two faces' values are of unlike states."], "doubts": ["Some of these results are doubtful; see the notes after them."], "notes_on_the_results": {"doubts": ["Ru(Me-amd)2(CO)2* moves an atom of the slab or the layer by 0.76 Å, so it doesn't simply lie on the face as that was cut.", "In rev-vdW-DF2 2 of 4 starts of Ru(Me-amd)2(CO)2* didn't stay as they were. The lowest of those moved an atom of the surface by 1.9 Å, 0.02 eV below the given state, which may be short-lived."]}, "run_times": ["a search for a fragment's layers with the learned potential PET-MAD (137 atoms): 3,958 s on 16 vCPUs (AMD EPYC).", "anneals by molecular dynamics, and relaxations with a learned potential, and not DFT (120 atoms): 50 s on one shared H100.", "relaxations with a learned potential, and not DFT, 2 runs (120 to 155 atoms): 1 to 65 s each on one shared H100.", "rev-vdW-DF2 relaxation of a slab in our DFT code, 9 runs (120 to 155 atoms): 165 to 3,837 s each on 16 vCPUs (AMD EPYC, Intel Xeon).", "rev-vdW-DF2 single point on a slab in our DFT code, with a search for lower electronic states, 2 runs (120 atoms): 242 to 1,094 s each on 16 vCPUs (Intel Xeon).", "a search for a fragment's poses with the learned potential PET-MAD (155 atoms): 3,081 s on 16 vCPUs (Intel Xeon).", "a run of our DFT code that needed more memory, 3 runs (120 to 155 atoms): 539 to 906 s each on 16 vCPUs (Intel Xeon).", "rev-vdW-DF2 single point on a slab in our DFT code, with a search for lower electronic states, 3 runs (120 to 155 atoms): 627 to 1,829 s each on 32 vCPUs (AMD EPYC, Intel Xeon).", "r²SCAN+rVV10 single point on a slab in our DFT code, with a search for lower electronic states, 2 runs (120 to 155 atoms): 519 to 606 s each on 16 vCPUs (AMD EPYC).", "optB88-vdW single point on a slab in our DFT code, with a search for lower electronic states, 2 runs (120 to 155 atoms): 121 to 224 s each on 16 vCPUs (AMD EPYC, Intel Xeon).", "RPBE single point on a slab in our DFT code, with a search for lower electronic states, 2 runs (120 to 155 atoms): 141 to 175 s each on 16 vCPUs (AMD EPYC, Intel Xeon).", "rev-vdW-DF2 force constants of an adsorbate by finite differences in our DFT code, 6 runs (155 atoms): 1,383 to 5,870 s each on 16 vCPUs (AMD EPYC, Intel Xeon)."]}